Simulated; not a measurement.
{"formula": "Na3Pt4Ge4", "space_group": "I-43m", "property": "orbital make-up of the electronic states", "method": {"name": "r²SCAN, with Löwdin's projections of the states", "program": "our DFT code", "known_error": "In our tests on 61 crystals, our DFT code and VASP agreed within 0.05 eV on a centre and 1 point on a share nine times in ten, but another choice of orbitals often changes a share by 10 to 60% of itself, and typically moves a centre by 0.1 eV, or by 0.3 for an early metal's d and 0.7 for a metal's p."}, "notes": ["Our DFT code projects the states on free atoms' orbitals, made orthogonal by Löwdin's method, and our own script averages over energy, so counts and shares are approximate.", "A shell's centre is the mean energy of the middle 80% of its filled states, over all its element's atoms, and its marks are the means around their 10% and 90% points. Its count includes its share of the bonds, so a formally empty shell has one too.", "Energies are from the Fermi level, and states are counted down to −12 eV, or −17 for Ge 4s and Ge 4p. A shell may have gaps between its marks, so its centre is a mean and needn't be a level. Weight in a distant band can pull a mark far out, and the centre too.", "Densities of states are of both spins, and are converged to about 5%, except beside narrow peaks and in dips. Those at the Fermi level are averaged over about 0.1 eV, so beside a steep edge they take in its tail.", "The rest of the states lies in shells that aren't named, such as most elements' outer s, or in no orbital, as between the atoms. Most metals' empty p shells aren't projected on, so their neighbours' counts and shares take in part of that weight.", "These states are calculated without spin–orbit coupling, which would split Pt 5d."], "structure": {"cell": {"a": 7.635}, "sites": [["Na", "6b", 0, 0.5, 0.5], ["Pt", "8c", 0.1388, 0.1388, 0.1388], ["Ge", "8c", 0.3163, 0.3163, 0.3163]], "relaxed_in": "r²SCAN", "starting_structure": "a calculated one from the Materials Project"}, "values": {"filled_shells": {"Pt 5d": {"electrons_per_atom": 9.0, "centre_eV": -4.01, "lower_mark_eV": -6.1, "upper_mark_eV": -2.2}, "Ge 4s": {"electrons_per_atom": 1.6, "centre_eV": -9.12, "lower_mark_eV": -10.8, "upper_mark_eV": -2.6}, "Ge 4p": {"electrons_per_atom": 2.9, "centre_eV": -3.69, "lower_mark_eV": -6.2, "upper_mark_eV": -0.9}}, "states_at_the_fermi_level_per_eV_per_atom": 0.26, "mean_states_per_eV_per_atom_in_ranges_from_the_fermi_level": {"−1.5 to 0 eV": 0.3, "−0.3 to 0 eV": 0.25, "0 to 0.3 eV": 0.33, "0 to 1.5 eV": 0.33}, "shares_at_the_fermi_level_percent": {"Ge 4p": 50, "Pt 5d": 26, "Ge 4s": 7, "the rest": 18}, "states_at_the_fermi_level_per_eV_per_atom_of_its_element": {"Pt 5d": 0.19, "Ge 4s": 0.048, "Ge 4p": 0.36}}, "ground_state": {"method": "r²SCAN", "program": "our DFT code", "energy_above_hull_meV_per_atom": 0, "magnetic_order": "none"}, "notes_on_the_results": {"notes": ["Within 1.5 eV of the Fermi level the density of states, per eV and atom and averaged over about 0.1 eV, is highest (0.48) at +1.25 eV. Within 1.5 eV of the Fermi level it is lowest (0.16) at +0.45 eV."]}, "run_times": {"this_property": ["Our DFT code, r²SCAN single point with density of states (11 atoms, 7×7×7 k-mesh, 12×12×12 k-mesh for the density of states): 17 s on 16 vCPUs (AMD EPYC)."]}}